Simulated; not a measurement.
{"formula": "SrTiGe3", "space_group": "P6_3/mmc", "property": "plasma frequency and Fermi velocity", "method": {"name": "r²SCAN", "program": "The DFT code and BoltzTraP2 26.3.1", "known_error": "In our tests on 28 metals, its plasma frequencies missed the measured ones by 13% in the median and were mostly too high, most of all in the magnets Fe and FeSn, at 1.7 and 2.6 times the measured."}, "notes": ["BoltzTraP2 interpolated the bands from 576 irreducible k-points. The sums over the Fermi surface are at 300 K, without spin–orbit coupling. The plasma frequency is Drude's, unscreened. All electrons are taken to have one mean free path λ, which isn't calculated. Correlations that make electrons heavier are left out.", "These are the figures of the magnetic order that is given, and can change much with that order."], "caution": "The crystal's structure or ground state is in some doubt; see the notes after the results.", "values": {"plasma_frequency_eV": 2.15, "rms_fermi_velocity_1e5_m_per_s": 2.94, "resistivity_times_mean_free_path_1e-16_ohm_m2": 37.2, "lowest_plasma_frequency_eV": 2.05, "highest_plasma_frequency_eV": 2.2, "resistivity_times_mean_free_path_along_best_axis_1e-16_ohm_m2": 36.8, "resistivity_times_mean_free_path_along_worst_axis_1e-16_ohm_m2": 37.4, "spin_polarisation_of_current_percent": -23}, "structure": {"cell": {"a": 6.323, "c": 6.07}, "sites": [["Sr", "2c", "1/3", "2/3", 0.25], ["Ti", "2a", 0, 0, 0], ["Ge", "6h", 0.8019, 0.6038, 0.25]], "relaxed_in": "r²SCAN", "starting_structure": "a calculated one from the Alexandria database"}, "ground_state": {"method": "r²SCAN", "program": "dft", "energy_above_hull_meV_per_atom": 76, "magnetic_order": "ferromagnetic", "kind_of_order_is_decided_in_this_method": false}, "notes_on_the_results": {"notes": ["The plasma frequency is 2.20 eV in the ab plane and 2.05 along c, with a root mean square of 2.15.", "The resistivity times λ is 37.4 × 10⁻¹⁶ Ω m² in the ab plane and 36.8 along c, with a harmonic mean of 37.2.", "The mean plasma frequency is 1.33 eV for the majority spin and 1.69 eV for the minority spin, which add in squares. In these sums the two spins have 0.20 and 0.23 states per eV and atom, with root-mean-square velocities of 2.68 and 3.14 × 10⁵ m/s. With one relaxation time, the current's spin polarisation is 23%, in favour of the minority spin.", "The remaining notes are on the crystal's structure and ground state.", "The magnetic order is undecided, since the lowest states are too close to rank with confidence. DFT often gives a metal weak moments that the real one lacks, so this one's may not be real."]}, "run_times": {"this_property": ["r²SCAN single point with band energies, 7 runs (10 atoms, 8×8×8 k-mesh, spin-polarised): from 11 s (bands at 50 k-points) to 49 s (bands at 320 k-points) on 16 vCPUs, summing to 3.5 min.", "BoltzTraP2, band interpolation and Boltzmann transport, 4 runs (10 atoms, 10 bands): from 9 s (50 irreducible k-points) to 13 s (576 irreducible k-points) on 4 vCPUs (Intel Xeon), summing to 44 s.", "Together these used 59 vCPU-minutes."]}}